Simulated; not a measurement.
{"formula": "CrFe2GaN", "space_group": "C2/m", "property": "relaxed structure and formation energy", "method": {"name": "r²SCAN", "program": "dft", "known_error": "On magnetic metals in our tests, it missed measured formation enthalpies by 0.08 eV per atom and volumes by 2% on average. Its competing phases and elements may have used any of our builds. Put on one zero, their energies agreed within 0.13 meV per atom in nine of ten, but about one magnetic run in fifty ended in another state."}, "notes": ["A learned potential took the relaxation's first steps, and DFT finished it. No distortion of lower symmetry was looked for, except any that an order of spins or orbitals brings, so the crystal may be unstable against one.", "The hull is built from a list of measured and predicted phases of these elements, in the same method. Most of those were relaxed by a learned potential and then loosely by DFT, which in a few left the potential's cell as it was.", "In our tests the cohesive energies of 22 transition metals missed by 0.4 eV per atom on average, and a compound carries its elements' errors in proportion.", "The states at the Fermi level are averaged over about 0.1 eV.", "Our list of phases has no other structure of this formula, so none was compared.", "r²SCAN can give a metal moments that are too large, or that the real one lacks, and can choose the wrong order."], "structure": {"cell": {"a": 5.575, "b": 5.281, "c": 3.946, "beta": 91.73}, "sites": [["Cr", "2a", 0, 0, 0], ["Fe", "4f", 0.25, 0.25, 0.5], ["Ga", "2b", 0, 0.5, 0], ["N", "2c", 0, 0, 0.5]], "relaxed_in": "r²SCAN", "before_relaxation": {"source": "a calculated one from the Alexandria database", "space_group": "P4/mmm", "cell": {"a": 3.801, "c": 3.81}, "sites": [["Cr", "1a", 0, 0, 0], ["Fe", "2e", 0, 0.5, 0.5], ["Ga", "1c", 0.5, 0.5, 0], ["N", "1b", 0, 0, 0.5]]}}, "values": {"formation_energy_eV_per_atom": -0.162, "energy_above_hull_meV_per_atom": 257, "cohesive_energy_eV_per_atom": 4.25, "band_gap_eV": 0.0, "states_at_fermi_level_per_eV_per_atom": 0.41, "unenhanced_sommerfeld_coefficient_mJ_per_K2_per_mol_of_atoms": 0.96, "density_g_per_cm3": 7.08, "volume_Å3_per_atom": 11.61, "magnetic_order": "antiferromagnetic", "kind_of_order_is_decided_in_this_method": true, "net_moment_μB_per_formula_unit": 0.0, "dimensions_of_bonding": 3, "is_polar": false, "nearest_neighbours_Å": {"Fe–N": 1.92, "Cr–N": 1.97, "Cr–Ga": 2.64}, "neighbours": {"Cr": "2 N at 1.97 Å (180° apart), 4 Ga (2 at 2.64 and 2 at 2.79 Å) and 8 Fe (4 at 2.72 and 4 at 2.78 Å)", "Fe": "2 N at 1.92 Å (180° apart), 4 Fe (2 at 2.64 and 2 at 2.79 Å), 4 Cr (2 at 2.72 and 2 at 2.78 Å) and 4 Ga (2 at 2.72 and 2 at 2.78 Å)", "Ga": "4 Cr (2 at 2.64 and 2 at 2.79 Å) and 8 Fe (4 at 2.72 and 4 at 2.78 Å) [cuboctahedron]", "N": "4 Fe at 1.92 Å and 2 Cr at 1.97 Å [NFe₄Cr₂ octahedron, angles 87 to 93°]"}, "shortest_distances_of_other_pairs_Å": {"Cr–Cr": 3.84, "Ga–Ga": 3.84}, "lowest_mixture_of_other_formulas": [{"formula": "Fe3Ga", "space_group": "Pm-3m", "share_of_atoms": 0.444, "formation_energy_eV_per_atom": -0.126, "structure_is_from": "the Materials Project"}, {"formula": "CrN", "space_group": "Fm-3m", "share_of_atoms": 0.4, "formation_energy_eV_per_atom": -0.862, "structure_is_from": "the Materials Project"}, {"formula": "Fe3Ga4", "space_group": "C2/m", "share_of_atoms": 0.156, "formation_energy_eV_per_atom": -0.113, "structure_is_from": "the Materials Project"}], "energy_above_that_mixture_meV_per_atom": 257}, "notes_on_the_results": {"notes": ["The crystal's relaxation began in space group P4/mmm with 5 atoms in the primitive cell, and didn't keep that symmetry.", "The formation energy is relative to antiferromagnetic bcc Cr, ferromagnetic bcc Fe, α-Ga and N₂ molecules."]}, "run_times": {"relaxation_and_ground_state": ["The learned potential PET-OMat, first guess at the structure, which DFT may not use (5 atoms): 7 s on 4 vCPUs (Intel Xeon).", "r²SCAN single point (5 atoms, 180 k-points, spin-polarised): 70 s on 4 vCPUs (Intel Xeon).", "r²SCAN relaxation, 3 runs (5 atoms, spin-polarised): from 25 s (686 k-points, 8 steps) to 26 s (588 k-points, 6 steps) on 4 vCPUs (Intel Xeon), summing to 76 s.", "r²SCAN relaxation, 5 runs (spin-polarised): from 11 s (5 atoms, 1,452 k-points, 6 steps) to 58 s (10 atoms, 350 k-points, 11 steps) on 16 vCPUs, summing to 2.4 min.", "r²SCAN single point, 25 runs: from 8 s (5 atoms, 768 k-points, light settings) to 31 s (10 atoms, 384 k-points, spin-polarised, light settings) on 4 vCPUs (Intel Xeon), summing to 7.9 min.", "r²SCAN single point, 7 runs (10 atoms, spin-polarised): from 5 s (7×7×7 k-mesh, light settings) to 26 s (1,000 k-points) on 16 vCPUs (AMD EPYC), summing to 78 s.", "r²SCAN single point with band energies (10 atoms, 10×10×10 k-mesh, bands at 482 k-points, spin-polarised): 30 s on 16 vCPUs (AMD EPYC).", "Together these used 1.8 vCPU-hours."]}}